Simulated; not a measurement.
{"formula": "Fe4Pt", "space_group": "I4/m", "property": "electric field gradients and quadrupole couplings", "method": {"name": "r²SCAN", "program": "dft", "known_error": "These runs use the DFT code's usual PAW data, as the ground state did."}, "notes": ["The gradients are for atoms at rest. Vzz is the tensor's principal value of largest size.", "Spin–orbit coupling is left out, which can move the gradients at and beside Pt. In our tests it moved some heavy elements' by next to nothing, and Bi's in Bi₂Se₃ by over half.", "We haven't compared a gradient at Pt with measurement, so the known error doesn't cover it.", "The gradients are those of the magnetic state, whose order, uneven filling of the orbitals or slight distortion can give a site a gradient or an asymmetry that the structure's symmetry forbids. Where it makes a site's atoms differ, the largest is given.", "The remaining notes are on the crystal's structure and ground state.", "r²SCAN puts the magnetic metals Cr, Fe and Co too low in energy beside many of their compounds, so one that has been made can seem unstable, most of all where that element is among its competing phases.", "r²SCAN can give a metal moments that are too large, or that the real one lacks, and can choose the wrong order."], "caution": "Some of these results are doubtful; see the notes after them.", "values": {"sites": {"Fe": {"Vzz_1e21_V_per_m2": 2.4, "asymmetry": 0.08}, "Pt": {"Vzz_1e21_V_per_m2": 13.4, "asymmetry": 0.0, "Vzz_axis": "along c (towards a neighbouring Pt)"}}}, "structure": {"cell": {"a": 6.597, "c": 2.901}, "sites": [["Fe", "8h", 0.1899, 0.3944, 0], ["Pt", "2a", 0, 0, 0]], "relaxed_in": "r²SCAN", "starting_structure": "a calculated one from the Alexandria database"}, "ground_state": {"method": "r²SCAN", "program": "dft", "energy_above_hull_meV_per_atom": 5, "magnetic_order": "ferromagnetic"}, "notes_on_the_results": {"notes": ["By Löwdin's projections in the DFT code, Pt's d orbitals hold 9.01 electrons, and dxy + dx²−y² − (dxz + dyz)/2 − dz² is +0.04, with z along the axis of Vzz. These counts move charge from anions to cations, so they compare only between sites with like neighbours, and to about 0.03 electron. A positive imbalance makes Vzz more positive, but uneven p orbitals, which aren't counted, often outweigh it.", "The gradient at Pt is what is left of large parts that cancel.", "At Fe, a coarser mesh of k-points may change the gradient by up to a quarter, or by 0.04 × 10²¹ V/m² where it is small."]}, "run_times": {"this_property": ["r²SCAN single point with electric field gradients (5 atoms, 6,591 k-points, spin-polarised): 49 s on 16 vCPUs (Intel Xeon).", "r²SCAN single point with electric field gradients on a coarser k-mesh as a check (5 atoms, 3,000 k-points, spin-polarised): 3.1 min on 4 vCPUs (Intel Xeon).", "r²SCAN single point (5 atoms, 1,536 k-points, spin-polarised): 47 s on 4 vCPUs (AMD EPYC).", "Together these used 29 vCPU-minutes."]}}